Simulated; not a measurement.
{"formula": "Ni2PdCu6", "space_group": "P-6m2", "property": "relaxed structure and formation energy", "method": {"name": "r²SCAN", "program": "dft", "known_error": "On magnetic metals in our tests, it missed measured formation enthalpies by 0.08 eV per atom and volumes by 2% on average. Its competing phases and elements may have used any of our builds. Put on one zero, their energies agreed within 0.13 meV per atom in nine of ten, but about one magnetic run in fifty ended in another state."}, "notes": ["A learned potential took the relaxation's first steps, and DFT finished it. No distortion of lower symmetry was looked for, except any that an order of spins or orbitals brings, so the crystal may be unstable against one.", "The hull is built from a list of measured and predicted phases of these elements, in the same method. Most of those were relaxed by a learned potential and then loosely by DFT, which in a few left the potential's cell as it was.", "In our tests the cohesive energies of 22 transition metals missed by 0.4 eV per atom on average, and a compound carries its elements' errors in proportion.", "The states at the Fermi level are averaged over about 0.1 eV.", "A label such as Cu1 counts that element's sites, in the structure's order.", "The formation energy is relative to ferromagnetic fcc Ni, fcc Pd (ferromagnetic in r²SCAN, unlike the real metal; the moments lower that metal by about 10 meV per Pd atom) and fcc Cu.", "Our list of phases has no other structure of this formula, so none was compared."], "caution": "Some of these results are doubtful; see the notes after them.", "structure": {"cell": {"a": 2.545, "c": 19.01}, "sites": [["Ni", "2g", 0, 0, 0.3316], ["Pd", "1c", "1/3", "2/3", 0], ["Cu", "2g", 0, 0, 0.1176], ["Cu", "2h", "1/3", "2/3", 0.2254], ["Cu", "2h", "1/3", "2/3", 0.4372]], "relaxed_in": "r²SCAN", "before_relaxation": {"source": "a calculated one from the Alexandria database", "space_group": "P-6m2", "cell": {"a": 2.579, "c": 19.244}, "sites": [["Ni", "2g", 0, 0, 0.3313], ["Pd", "1c", "1/3", "2/3", 0], ["Cu", "2g", 0, 0, 0.117], ["Cu", "2h", "1/3", "2/3", 0.2254], ["Cu", "2h", "1/3", "2/3", 0.4369]]}}, "values": {"formation_energy_eV_per_atom": 0.075, "energy_above_hull_meV_per_atom": 120, "cohesive_energy_eV_per_atom": 4.01, "band_gap_eV": 0.0, "states_at_fermi_level_per_eV_per_atom": 0.47, "unenhanced_sommerfeld_coefficient_mJ_per_K2_per_mol_of_atoms": 1.11, "density_g_per_cm3": 9.43, "volume_Å3_per_atom": 11.84, "magnetic_order": "ferromagnetic", "kind_of_order_is_decided_in_this_method": false, "net_moment_μB_per_formula_unit": 0.68, "dimensions_of_bonding": 3, "is_polar": false, "nearest_neighbours_Å": {"Cu–Cu": 2.39, "Ni–Cu": 2.49, "Pd–Pd": 2.54}, "neighbours": {"Ni": "6 Cu (3 at 2.49 and 3 at 2.50 Å) and 6 Ni at 2.54 Å [anticuboctahedron]", "Pd": "6 Pd at 2.54 Å and 6 Cu at 2.67 Å [anticuboctahedron]", "Cu1": "9 Cu (3 at 2.52 and 6 at 2.54 Å) and 3 Pd at 2.67 Å [anticuboctahedron]", "Cu2": "3 Ni at 2.50 Å and 9 Cu (3 at 2.52 and 6 at 2.54 Å) [anticuboctahedron]", "Cu3": "7 Cu (1 at 2.39 and 6 at 2.54 Å) and 3 Ni at 2.49 Å"}, "lowest_mixture_of_other_formulas": [{"formula": "PdCu3", "space_group": "P4/mmm", "share_of_atoms": 0.444, "formation_energy_eV_per_atom": -0.102, "structure_is_from": "the Materials Project"}, {"formula": "Cu", "share_of_atoms": 0.333}, {"formula": "Ni", "share_of_atoms": 0.222}], "energy_above_that_mixture_meV_per_atom": 120}, "notes_on_the_results": {"notes": ["The magnetic order is undecided, since the lowest states are too close to rank with confidence. DFT often gives a metal weak moments that the real one lacks, so this one's may not be real."]}, "run_times": {"relaxation_and_ground_state": ["The learned potential PET-OMat, first guess at the structure, which DFT may not use (9 atoms): 15 s on 4 vCPUs (AMD EPYC).", "r²SCAN single point, 8 runs: from 29 s (9 atoms, 162 k-points, spin-polarised) to 2.0 min (18 atoms, 225 k-points, spin-polarised, light settings) on 4 vCPUs (Intel Xeon), summing to 9.1 min.", "r²SCAN single point (9 atoms, 1,083 k-points, spin-polarised): 42 s on 16 vCPUs (Intel Xeon).", "r²SCAN relaxation, 2 runs (9 atoms, 450 k-points, spin-polarised, 5 steps): 24 to 34 s each on 16 vCPUs (Intel Xeon).", "r²SCAN single point, 7 runs (spin-polarised, light settings): from 2.1 min (18 atoms, 256 k-points) to 14 min (36 atoms, 128 k-points) on 16 vCPUs (Intel Xeon), summing to 47 min.", "r²SCAN single point with band energies (9 atoms, 1,083 k-points, bands at 216 k-points, spin-polarised): 50 s on 16 vCPUs (Intel Xeon).", "Together these used 14 vCPU-hours."]}}